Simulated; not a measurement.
{"subject": "A step of wet etching: the Ge–Ge bond of Ge(GeH₃)(OH)₂–GeH₃, attacked in water by HF, with 6 further water molecules", "context": "The cluster is a free molecule that stands for one site of germanium, with no lattice to hold it. The etchant is met in dilute HF. Clusters and etchants are crossed systematically, so this needn't be a workable etch, and one step's rate isn't a film's etch rate.", "cluster_smiles": "[OH][Ge:1]([OH])([GeH3])[GeH3:2]", "etchant_smiles": "[FH:3]", "numbered_atoms": "1 is the centre, 2 leaves it, and 3 or an atom like it attacks. Protons on N, O, S and halogens are free to move, so the names are of the starting forms.", "total_charge": 0, "method": {"search": "A learned potential (OrbMol-v2), with a correction for the solvent that we fitted to DFT, searched at random for the complexes, intermediates and saddles, with protons passing directly or by way of the other molecules. It kept only paths on which the named etchant breaks the named bond, though a water may bind the centre too, and which leave the cluster's other bonds whole. So an attack by another of the molecules, on another bond or on a capping group may be faster. Most of that search ran on a quicker network that we taught to copy the potential, which then refined the lowest. All structures are closed shells, so no path by way of radicals, or of the solid's own electrons and holes, was searched.", "structures_and_vibrations": "B3LYP-D4 in PySCF, in a C-PCM continuum of water with SMD's radii (but at least 2 Å for metals), then converged the lowest candidates, followed each saddle downhill to both its ends by relaxations in short steps, and gave the vibrations, by differences of its forces. Its basis is def2-SVP on H to F, and def2-TZVP on heavier atoms without the main groups' f functions, with diffuse functions on N, chalcogens and halogens. Every structure, vibration and energy here is from DFT or beyond. ", "energies": "Final energies are single points by PySCF, in the def2-TZVPD basis with density fitting, in SMD's continuum of water at 25 °C, with SMD18's radii for Br and I and at least 2 Å for each metal. Elements past Kr have def2's scalar-relativistic core potentials, and there is no other relativity, no spin–orbit coupling and no counterpoise correction. The second continuum is C-PCM, with 1.2 times the van der Waals radii (1.32 Å for H, and at least 2.4 Å for metals) and no surface tensions. The values in a vacuum are on the same structures. There most ions with two or more negative charges don't bind their last electrons, which only the basis holds in. CCSD(T) is a composite estimate of its basis limit in a vacuum, with ωB97M-V's solvation energy added: Hartree–Fock in quadruple zeta, MP2's correlation extrapolated from triple and quadruple zeta (both by PySCF), and Psi4's DLPNO-CCSD(T) less its local MP2 in triple zeta, with its normal cut-offs, but for a tight one on pairs and looser ones on triples. The bases are jun-cc-pV(n+d)Z for H, B to F and Al to Cl, cc-pwCVnZ for the d block, and aug-cc-pwCVnZ less its highest diffuse shell for the heavier p block, with core potentials from Cu on. The d block's outer cores and the heavier p block's d shells are correlated, and other cores are frozen. On 14 small reactions of ours, the local approximation was 0.014 eV (0.6% of their mean size) from canonical CCSD(T) on average, and at most 0.04 eV (3%), and bound every complex a little too weakly.", "charges_and_bond_orders": "Charges, Wiberg's bond orders (both in intrinsic atomic orbitals) and frontier levels are ωB97M-V's in SMD. Atoms are numbered by their lines in that point's own structure, and angles are in degrees.", "free_energies": "A free energy adds to each method's energy the zero-point and thermal terms of a rigid rotor and harmonic oscillator, with Grimme's free-rotor entropy for soft modes, at 1 mol/L. Each state is the lowest arrangement that was found for it, with no symmetry number or entropy of conformers, so values are for one bond. Changes of conformer and of hydrogen bonds, the moves of protons away from an intermediate's centre or within the reactants' and products' complexes, and a metal's uptake of water are all taken to be fast.", "barriers_and_rates": "The barrier is the largest rise in free energy along the path, from the separate reactants, their complex, or any intermediate that is reached before that rise's top. B3LYP-D4, with estimated thermal terms, judges which minima off the path are so reached. But where such a minimum seemed deep enough to raise the barrier, and its way in lay within about 30 kJ/mol of that top, ωB97M-V at 25 °C settles it for all methods. Every method's barrier is along the path that is lowest by ωB97M-V, which needn't be its own lowest. Rates are Eyring's, with no tunnelling or recrossing. The continuum is that of pure water at 25 °C at every temperature, which is a rough stand-in for a hot or concentrated bath, and its own entropy is counted in the energy. Bringing molecules together costs a gas's entropy here, so a barrier from the separate reactants probably grows too fast with temperature, by roughly 15 kJ/mol in 100 K, and these rates give no reliable activation energy."}, "known_errors": "These calculations missed their check against measurements, in every method. On 31 measured rates of molecules in water, ωB97M-V's barriers are 13 kJ/mol (17%) off on average, which is over a hundredfold in rate. It orders 49 of 53 clearly different pairs of molecules' rates rightly, but its differences are about as far off as the measured ones are large. Against 19 etch rates of Si, Ge and their compounds, each taken as one site's barrier, it's 27 kJ/mol (30%) off, and orders only 16 of 21 clear pairs rightly, so it doesn't predict selectivities. Its 22 activation energies are 30 kJ/mol (51%) too low on average. No molecule tested an oxidation, fluoride's attack on Si, or any bond of Si or Ge but Si–O, and nothing tested HfO₂, ZrO₂, a low-k film or any III–V compound but AlN. For bonds of Ge, ωB97M-V rightly makes SiGe slower than Si in TMAH, but with a barrier 40 kJ/mol (46%) too high. That of Ge in H₂O₂ is 57 (83%) too high, which wrongly makes it slower than Si there, though it really etches far faster. In our own tests, three new searches in place of the one, with an earlier and less thorough way of following them up, moved 102 barriers by 4 kJ/mol (6%) on average, 13 of them by over 10, and by at most 26. Converging and vibrating the structures again in a triple-zeta basis on every atom moved 21 smaller cases' barriers by 1.2 kJ/mol (1.4%) on average, and by at most 4. The forces leave out the grid's response. Adding it, on a finer grid, moved 34 structures' free energies by 0.3 kJ/mol on average (0.4% of a typical barrier), and by at most 3.", "separate_reactants": {"about": "The zero of every level is the cluster alone at 1 mol/L, and the etchant together with its waters at 1 mol/L, each in the continuum.", "cluster": {"centre": "Ge2", "centre's_charge": 0.92, "centre's_neighbours": [{"atoms": "Ge2–Ge5", "group": "GeH₃, which leaves", "length_ang": 2.448, "bond_order": 0.93, "charge": 0.25}, {"atoms": "Ge2–O1", "group": "OH", "length_ang": 1.833, "bond_order": 0.74, "charge": -0.89, "hydrogen_bonds_accepted": 0, "angle_from_the_leaving_atom": 109}, {"atoms": "Ge2–O3", "group": "OH", "length_ang": 1.833, "bond_order": 0.74, "charge": -0.89, "hydrogen_bonds_accepted": 0, "angle_from_the_leaving_atom": 109}, {"atoms": "Ge2–Ge4", "group": "GeH₃", "length_ang": 2.439, "bond_order": 0.95, "charge": 0.28, "angle_from_the_leaving_atom": 123}], "highest_filled_eV": -9.224, "lowest_empty_eV": 0.907}, "etchant_with_its_waters": {"molecules": "HF + 6 H₂O", "highest_filled_eV": -11.589}}, "mechanism": "associative: the centre takes a new group, and the bond breaks afterwards", "lowest_path_found": [{"point": "the reactants' complex", "molecules": "Ge₃H₈O₂ + HF + 6 H₂O", "free_energy_at_25_C_kJ_per_mol": {"ωB97M-V": 17.0, "PBE0-D3(BJ)": 12.6, "r²SCAN-D4": 10.2, "LC-ωPBE-D3(BJ)": 20.4, "ωB97M-V in C-PCM": 13.3}, "energy_without_thermal_terms_by_ωB97M-V_kJ_per_mol": -55.6, "centre": "Ge2", "centre's_charge": 0.9, "centre's_neighbours": [{"atoms": "Ge2–Ge5", "group": "GeH₃, which leaves", "length_ang": 2.442, "bond_order": 0.94, "charge": 0.28}, {"atoms": "Ge2–O1", "group": "OH", "length_ang": 1.831, "bond_order": 0.73, "charge": -0.85, "hydrogen_bonds_accepted": 1, "angle_from_the_leaving_atom": 104}, {"atoms": "Ge2–O3", "group": "OH", "length_ang": 1.834, "bond_order": 0.73, "charge": -0.84, "hydrogen_bonds_accepted": 1, "angle_from_the_leaving_atom": 109}, {"atoms": "Ge2–Ge4", "group": "GeH₃", "length_ang": 2.443, "bond_order": 0.94, "charge": 0.27, "angle_from_the_leaving_atom": 123}]}, {"point": "saddle 1", "what": "Between the two ends of its descents, Ge2–F6 forms.", "unstable_mode_per_cm": "53i", "that_mode_mostly_changes": ["Ge2–F6"], "free_energy_at_25_C_kJ_per_mol": {"ωB97M-V": 62.7, "PBE0-D3(BJ)": 64.6, "r²SCAN-D4": 56.9, "LC-ωPBE-D3(BJ)": 64.5, "ωB97M-V in C-PCM": 74.4}, "energy_without_thermal_terms_by_ωB97M-V_kJ_per_mol": -9.9, "centre": "Ge2", "centre's_charge": 0.91, "centre's_neighbours": [{"atoms": "Ge2–Ge5", "group": "GeH₃, which leaves", "length_ang": 2.434, "bond_order": 0.94, "charge": 0.28}, {"atoms": "Ge2–O1", "group": "OH", "length_ang": 1.854, "bond_order": 0.69, "charge": -0.86, "hydrogen_bonds_accepted": 1, "angle_from_the_leaving_atom": 102}, {"atoms": "Ge2–O3", "group": "OH", "length_ang": 1.871, "bond_order": 0.64, "charge": -0.79, "hydrogen_bonds_accepted": 2, "angle_from_the_leaving_atom": 111}, {"atoms": "Ge2–Ge4", "group": "GeH₃", "length_ang": 2.438, "bond_order": 0.94, "charge": 0.27, "angle_from_the_leaving_atom": 125}, {"atoms": "Ge2–F6", "group": "F", "length_ang": 2.504, "bond_order": 0.12, "charge": -0.73, "hydrogen_bonds_accepted": 1, "angle_from_the_leaving_atom": 80}], "other_imaginary_modes_counted_as_real_per_cm": ["14i"]}, {"point": "intermediate 1", "what": "an adduct", "molecules": "Ge₃H₈O₂F⁻ + H₃O⁺ + 5 H₂O", "free_energy_at_25_C_kJ_per_mol": {"ωB97M-V": 50.9, "PBE0-D3(BJ)": 52.8, "r²SCAN-D4": 42.0, "LC-ωPBE-D3(BJ)": 55.0, "ωB97M-V in C-PCM": 50.6}, "energy_without_thermal_terms_by_ωB97M-V_kJ_per_mol": -19.6, "centre": "Ge2", "centre's_charge": 0.94, "centre's_neighbours": [{"atoms": "Ge2–Ge5", "group": "GeH₃, which leaves", "length_ang": 2.439, "bond_order": 0.93, "charge": 0.26}, {"atoms": "Ge2–O1", "group": "OH", "length_ang": 1.94, "bond_order": 0.56, "charge": -0.88, "hydrogen_bonds_accepted": 1, "angle_from_the_leaving_atom": 99}, {"atoms": "Ge2–O3", "group": "OH", "length_ang": 1.859, "bond_order": 0.67, "charge": -0.81, "hydrogen_bonds_accepted": 1, "angle_from_the_leaving_atom": 113}, {"atoms": "Ge2–Ge4", "group": "GeH₃", "length_ang": 2.437, "bond_order": 0.94, "charge": 0.25, "angle_from_the_leaving_atom": 129}, {"atoms": "Ge2–F6", "group": "F", "length_ang": 2.115, "bond_order": 0.28, "charge": -0.68, "hydrogen_bonds_accepted": 1, "angle_from_the_leaving_atom": 83}]}, {"point": "saddle 2", "what": "Between the two ends of its descents, Ge2–Ge5 breaks.", "unstable_mode_per_cm": "40i", "that_mode_mostly_changes": ["Ge2–Ge5"], "free_energy_at_25_C_kJ_per_mol": {"ωB97M-V": 125.0, "PBE0-D3(BJ)": 126.2, "r²SCAN-D4": 118.2, "LC-ωPBE-D3(BJ)": 147.0, "ωB97M-V in C-PCM": 130.8}, "energy_without_thermal_terms_by_ωB97M-V_kJ_per_mol": 52.1, "centre": "Ge2", "centre's_charge": 1.35, "centre's_neighbours": [{"atoms": "Ge2–Ge5", "group": "GeH₃, which leaves", "length_ang": 3.598, "bond_order": 0.09, "charge": -0.39}, {"atoms": "Ge2–O1", "group": "OH", "length_ang": 1.797, "bond_order": 0.76, "charge": -0.83, "hydrogen_bonds_accepted": 1, "angle_from_the_leaving_atom": 69}, {"atoms": "Ge2–O3", "group": "OH", "length_ang": 1.82, "bond_order": 0.71, "charge": -0.8, "hydrogen_bonds_accepted": 2, "angle_from_the_leaving_atom": 85}, {"atoms": "Ge2–Ge4", "group": "GeH₃", "length_ang": 2.443, "bond_order": 0.91, "charge": 0.32, "angle_from_the_leaving_atom": 80}, {"atoms": "Ge2–F6", "group": "F", "length_ang": 1.809, "bond_order": 0.58, "charge": -0.58, "hydrogen_bonds_accepted": 1, "angle_from_the_leaving_atom": 165}]}, {"point": "intermediate 2", "what": "an intermediate with the bond broken and a new group on the centre", "molecules": "Ge₂H₅O₂F + GeH₃⁻ + H₃O⁺ + 5 H₂O", "free_energy_at_25_C_kJ_per_mol": {"ωB97M-V": 120.0, "PBE0-D3(BJ)": 118.8, "r²SCAN-D4": 110.1, "LC-ωPBE-D3(BJ)": 140.7, "ωB97M-V in C-PCM": 129.7}, "energy_without_thermal_terms_by_ωB97M-V_kJ_per_mol": 52.3, "centre": "Ge2", "centre's_charge": 1.38, "centre's_neighbours": [{"atoms": "Ge2–Ge5", "group": "GeH₃, which leaves", "length_ang": 4.195, "bond_order": 0, "charge": -0.37}, {"atoms": "Ge2–O1", "group": "OH", "length_ang": 1.783, "bond_order": 0.79, "charge": -0.84, "hydrogen_bonds_accepted": 1, "angle_from_the_leaving_atom": 49}, {"atoms": "Ge2–O3", "group": "OH", "length_ang": 1.82, "bond_order": 0.71, "charge": -0.81, "hydrogen_bonds_accepted": 2, "angle_from_the_leaving_atom": 92}, {"atoms": "Ge2–Ge4", "group": "GeH₃", "length_ang": 2.443, "bond_order": 0.91, "charge": 0.32, "angle_from_the_leaving_atom": 88}, {"atoms": "Ge2–F6", "group": "F", "length_ang": 1.797, "bond_order": 0.6, "charge": -0.57, "hydrogen_bonds_accepted": 1, "angle_from_the_leaving_atom": 147}]}, {"point": "saddle 3", "what": "Between the two ends of its descents, H29 moves from O10 to Ge5.", "unstable_mode_per_cm": "750i", "that_mode_mostly_changes": ["Ge5–H29", "O10–H29"], "free_energy_at_25_C_kJ_per_mol": {"ωB97M-V": 113.9, "PBE0-D3(BJ)": 113.7, "r²SCAN-D4": 102.7, "LC-ωPBE-D3(BJ)": 128.3, "ωB97M-V in C-PCM": 120.1}, "energy_without_thermal_terms_by_ωB97M-V_kJ_per_mol": 64.7, "note": "By ωB97M-V, with the thermal terms, it lies under a neighbouring minimum, and so is no barrier from that side.", "centre": "Ge2", "centre's_charge": 1.39, "centre's_neighbours": [{"atoms": "Ge2–Ge5", "group": "GeH₃, which leaves", "length_ang": 6.166, "bond_order": 0, "charge": -0.2}, {"atoms": "Ge2–O1", "group": "OH", "length_ang": 1.781, "bond_order": 0.81, "charge": -0.85, "hydrogen_bonds_accepted": 1, "angle_from_the_leaving_atom": 87}, {"atoms": "Ge2–O3", "group": "OH", "length_ang": 1.804, "bond_order": 0.73, "charge": -0.81, "hydrogen_bonds_accepted": 2, "angle_from_the_leaving_atom": 18}, {"atoms": "Ge2–Ge4", "group": "GeH₃", "length_ang": 2.437, "bond_order": 0.92, "charge": 0.32, "angle_from_the_leaving_atom": 127}, {"atoms": "Ge2–F6", "group": "F", "length_ang": 1.798, "bond_order": 0.59, "charge": -0.6, "hydrogen_bonds_accepted": 0, "angle_from_the_leaving_atom": 108}], "other_changing_bonds": [{"atoms": "Ge5–H29", "length_ang": 1.941, "bond_order": 0.45}, {"atoms": "O10–H29", "length_ang": 1.164, "bond_order": 0.47}], "other_imaginary_modes_counted_as_real_per_cm": ["66i"]}, {"point": "the products' complex", "molecules": "Ge₂H₅O₂F + GeH₄ + 6 H₂O", "free_energy_at_25_C_kJ_per_mol": {"ωB97M-V": -2.7, "PBE0-D3(BJ)": 15.1, "r²SCAN-D4": 1.9, "LC-ωPBE-D3(BJ)": 8.5, "ωB97M-V in C-PCM": -4.2}, "energy_without_thermal_terms_by_ωB97M-V_kJ_per_mol": -65.5, "centre": "Ge2", "centre's_charge": 1.38, "centre's_neighbours": [{"atoms": "Ge2–Ge5", "group": "GeH₄, which leaves", "length_ang": 4.154, "bond_order": 0, "charge": 0.39}, {"atoms": "Ge2–O1", "group": "OH", "length_ang": 1.791, "bond_order": 0.76, "charge": -0.85, "hydrogen_bonds_accepted": 1}, {"atoms": "Ge2–O3", "group": "OH", "length_ang": 1.796, "bond_order": 0.78, "charge": -0.85, "hydrogen_bonds_accepted": 1}, {"atoms": "Ge2–Ge4", "group": "GeH₃", "length_ang": 2.44, "bond_order": 0.91, "charge": 0.3}, {"atoms": "Ge2–F6", "group": "F", "length_ang": 1.793, "bond_order": 0.6, "charge": -0.59, "hydrogen_bonds_accepted": 0}]}], "barrier": {"at_25_C_kJ_per_mol": {"ωB97M-V": 125.0, "PBE0-D3(BJ)": 126.2, "r²SCAN-D4": 118.2, "LC-ωPBE-D3(BJ)": 147.0, "ωB97M-V in C-PCM": 130.8}, "range_over_the_methods_kJ_per_mol": 28.8, "that_range_as_percent_of_ωB97M-V's_barrier": 23, "by_ωB97M-V_it_runs": "from the separate reactants to saddle 2", "its_parts_by_ωB97M-V_kJ_per_mol": {"energy_in_a_vacuum": 60.1, "the_continuum": -8.0, "zero_point_energy": 12.2, "thermal_enthalpy": -3.7, "minus_T_times_entropy": 64.3}, "the_same_rise_by_the_structures'_B3LYP-D4_kJ_per_mol": 135.8}, "rates": [{"celsius": 25, "barrier_by_ωB97M-V_kJ_per_mol": 125.0, "log10_of_the_rate_per_second_with_1_mol_per_L_of_etchant": {"ωB97M-V": -9.1, "PBE0-D3(BJ)": -9.3, "r²SCAN-D4": -7.9, "LC-ωPBE-D3(BJ)": -13.0, "ωB97M-V in C-PCM": -10.1}, "log10_of_the_dilute_rate_constant_from_the_separate_reactants_by_ωB97M-V_L_per_mol_s": -9.1}, {"celsius": 80, "barrier_by_ωB97M-V_kJ_per_mol": 137.0, "log10_of_the_rate_per_second_with_1_mol_per_L_of_etchant": {"ωB97M-V": -7.4, "PBE0-D3(BJ)": -7.6, "r²SCAN-D4": -6.4, "LC-ωPBE-D3(BJ)": -10.6, "ωB97M-V in C-PCM": -8.3}}], "another_path": {"mechanism": "direct: no adduct of the new group was found to lie on the path", "points": ["the reactants' complex", {"point": "saddle 4", "what": "Between the two ends of its descents, Ge2–F6 forms and Ge2–Ge5 breaks.", "unstable_mode_per_cm": "54i", "that_mode_mostly_changes": ["Ge2–Ge5"], "free_energy_at_25_C_kJ_per_mol": {"ωB97M-V": 127.2, "PBE0-D3(BJ)": 129.5, "r²SCAN-D4": 121.0, "LC-ωPBE-D3(BJ)": 150.2, "ωB97M-V in C-PCM": 132.1}, "energy_without_thermal_terms_by_ωB97M-V_kJ_per_mol": 55.1, "centre": "Ge2", "centre's_charge": 1.34, "centre's_neighbours": [{"atoms": "Ge2–Ge5", "group": "GeH₃, which leaves", "length_ang": 3.55, "bond_order": 0.12, "charge": -0.38}, {"atoms": "Ge2–O1", "group": "OH", "length_ang": 1.795, "bond_order": 0.77, "charge": -0.83, "hydrogen_bonds_accepted": 1, "angle_from_the_leaving_atom": 71}, {"atoms": "Ge2–O3", "group": "OH", "length_ang": 1.818, "bond_order": 0.71, "charge": -0.8, "hydrogen_bonds_accepted": 2, "angle_from_the_leaving_atom": 91}, {"atoms": "Ge2–Ge4", "group": "GeH₃", "length_ang": 2.441, "bond_order": 0.91, "charge": 0.32, "angle_from_the_leaving_atom": 78}, {"atoms": "Ge2–F6", "group": "F", "length_ang": 1.822, "bond_order": 0.55, "charge": -0.58, "hydrogen_bonds_accepted": 1, "angle_from_the_leaving_atom": 165}]}, "intermediate 2", "saddle 3", "the products' complex"], "barrier_at_25_C_kJ_per_mol": {"ωB97M-V": 127.2, "PBE0-D3(BJ)": 129.5, "r²SCAN-D4": 121.0, "LC-ωPBE-D3(BJ)": 150.2, "ωB97M-V in C-PCM": 132.1}}, "other_minima": [{"point": "intermediate 3", "what": "an adduct", "molecules": "Ge₃H₉O₂F + 6 H₂O", "free_energy_at_25_C_kJ_per_mol": {"ωB97M-V": 13.2, "PBE0-D3(BJ)": 22.7, "r²SCAN-D4": 16.2, "LC-ωPBE-D3(BJ)": 25.5, "ωB97M-V in C-PCM": 7.0}, "energy_without_thermal_terms_by_ωB97M-V_kJ_per_mol": -63.6, "centre": "Ge2", "centre's_charge": 0.95, "centre's_neighbours": [{"atoms": "Ge2–Ge5", "group": "GeH₃, which leaves", "length_ang": 2.446, "bond_order": 0.93, "charge": 0.28}, {"atoms": "Ge2–O1", "group": "OH₂", "length_ang": 2.34, "bond_order": 0.24, "charge": -0.76, "hydrogen_bonds_accepted": 0, "angle_from_the_leaving_atom": 85}, {"atoms": "Ge2–O3", "group": "OH", "length_ang": 1.852, "bond_order": 0.68, "charge": -0.8, "hydrogen_bonds_accepted": 2, "angle_from_the_leaving_atom": 113}, {"atoms": "Ge2–Ge4", "group": "GeH₃", "length_ang": 2.443, "bond_order": 0.93, "charge": 0.28, "angle_from_the_leaving_atom": 131}, {"atoms": "Ge2–F6", "group": "F", "length_ang": 1.884, "bond_order": 0.48, "charge": -0.66, "hydrogen_bonds_accepted": 0, "angle_from_the_leaving_atom": 97}]}], "net_reaction": {"about": "That bond's reaction with the neutral reagent, between separate molecules in the continuum with no explicit water, each at 1 mol/L but for water, which is pure. Against eight measured equilibria, ωB97M-V's net reactions are 28 kJ/mol (109%) too favourable for the four in which HF replaces a borate's OH, and 6 (47%) off on average for the rest. Against the NBS tables (Wagman et al., J. Phys. Chem. Ref. Data 11, Suppl. 2, 1982), ωB97M-V in SMD hydrates a lone HF 14 kJ/mol (43%) too weakly, and a water 4 kJ/mol (16%) too strongly, which by itself makes the side with HF too high.", "smiles": "F + [OH][Ge]([OH])([GeH3])[GeH3] >> [GeH4] + [OH][Ge]([OH])([F])[GeH3]", "free_energy_at_25_C_kJ_per_mol": {"ωB97M-V": -57.6, "PBE0-D3(BJ)": -43.6, "r²SCAN-D4": -58.6, "LC-ωPBE-D3(BJ)": -52.6, "CCSD(T)": -48.6, "ωB97M-V in C-PCM": -55.9}, "energy_without_thermal_terms_by_ωB97M-V_kJ_per_mol": -48.8}, "other_saddles_or_held_points": {"about": "These are the structures' own B3LYP-D4 energies, with no thermal terms, above the reactants' complex. None is on the paths above.", "list": [{"between": ["the reactants' complex", "intermediate 3"], "is_a_saddle": false, "energy_kJ_per_mol": 55.9, "changing_bonds_ang": ["Ge–F 3.37"]}, {"between": ["intermediate 3", "intermediate 2"], "is_a_saddle": true, "energy_kJ_per_mol": 150.1, "changing_bonds_ang": ["O–H 1.49", "Ge–Ge 3.57", "O–H 1.04"]}]}, "starts_in_the_search": 8751, "series": ["Ge–GeH₃, with OH or GeH₃ on the centre, in which what changes is the number of GeH₃ groups on the centre", "Ge(GeH₃)–GeH₃, with H or OH on the centre, in which what changes is the number of OH groups on the centre", "Ge(GeH₃)–GeH₃, with OH or F on the centre, in which what changes is the number of F groups on the centre", "M(OH)₂ with two M′H₃ groups, one of which leaves, in which what changes is the elements M and M′", "Ge(GeH₃)(OH)₂–GeH₃ with each etchant"], "structures_ang": {"the separate cluster": ["O -1.349 -1.132 1.211", "Ge -0.415 0.057 0.174", "O -1.645 1.314 -0.341", "Ge 1.050 1.229 1.732", "Ge 0.430 -1.097 -1.813", "H -1.805 -1.797 0.670", "H -2.152 1.022 -1.116", "H 0.211 1.858 2.860", "H 2.054 0.228 2.332", "H 1.812 2.332 0.977", "H 1.154 -0.086 -2.721", "H 1.410 -2.206 -1.389", "H -0.755 -1.722 -2.577"], "the reactants' complex": ["O -0.846 0.169 1.708", "Ge -0.203 1.779 1.118", "O 0.528 1.442 -0.530", "Ge -2.071 3.278 0.640", "Ge 1.577 2.323 2.699", "F -0.193 -0.857 -3.858", "O 1.143 -1.716 1.667", "O -0.263 -3.120 -0.175", "O 2.477 -0.486 -0.464", "O 1.466 -2.300 -2.206", "O -2.240 -1.245 -0.258", "O -1.280 0.407 -2.171", "H -1.463 -0.248 1.062", "H 1.286 0.806 -0.489", "H -2.738 3.692 1.965", "H -1.558 4.534 -0.088", "H -3.096 2.546 -0.246", "H 2.687 1.261 2.597", "H 1.007 2.343 4.129", "H 2.154 3.708 2.357", "H -0.688 -0.286 -3.103", "H 0.437 -1.034 1.786", "H 1.755 -1.297 1.023", "H -0.406 -4.048 0.062", "H 0.266 -2.720 0.568", "H 2.202 -1.131 -1.170", "H 3.414 -0.295 -0.617", "H 0.829 -2.689 -1.565", "H 0.907 -1.820 -2.854", "H -1.638 -2.033 -0.244", "H -3.144 -1.588 -0.197", "H -1.733 -0.216 -1.545", "H -0.575 0.839 -1.602"], "saddle 1": ["O 0.798 -1.447 -0.731", "Ge -0.784 -0.493 -0.582", "O -0.157 0.826 0.587", "Ge -1.257 0.520 -2.749", "Ge -2.236 -2.068 0.573", "F -2.649 1.037 0.088", "O 3.732 0.507 1.403", "O 1.357 -2.493 1.656", "O -5.138 0.640 0.537", "O 1.425 -0.040 2.381", "O 1.403 2.526 -0.914", "O 2.932 0.315 -1.191", "H 1.559 -0.877 -0.990", "H -0.997 1.283 0.812", "H -2.679 0.132 -3.196", "H -1.162 2.053 -2.634", "H -0.247 0.030 -3.807", "H -2.425 -1.596 2.026", "H -3.604 -2.131 -0.130", "H -1.607 -3.478 0.579", "H 4.048 1.410 1.562", "H 2.356 0.237 2.043", "H 3.558 0.452 0.428", "H 1.155 -2.219 0.714", "H 0.584 -3.001 1.947", "H -5.552 1.514 0.532", "H -4.165 0.812 0.360", "H 1.377 -1.055 2.215", "H 0.748 0.361 1.711", "H 0.790 1.999 -0.345", "H 0.866 2.779 -1.681", "H 2.438 1.175 -1.251", "H 3.533 0.291 -1.951"], "intermediate 1": ["O -2.219 0.594 -1.115", "Ge -0.499 1.314 -0.578", "O -0.558 0.601 1.138", "Ge 0.782 -0.029 -2.158", "Ge -1.051 3.689 -0.663", "F 1.389 2.033 0.048", "O -2.923 -0.641 1.938", "O 3.781 1.098 0.114", "O -2.602 -1.917 -0.491", "O 0.763 -1.490 1.558", "O 3.306 -1.254 1.302", "O -0.200 -3.092 -0.211", "H -2.954 1.098 -0.732", "H -1.456 0.266 1.378", "H 1.862 -0.843 -1.423", "H -0.123 -1.005 -2.940", "H 1.483 0.900 -3.170", "H -2.541 3.920 -1.003", "H -0.751 4.344 0.701", "H -0.193 4.389 -1.737", "H 2.861 1.494 0.087", "H -2.703 -1.193 2.704", "H -2.931 -1.257 1.170", "H 4.310 1.711 0.645", "H 3.537 -0.371 0.894", "H -3.294 -2.313 -1.041", "H -2.481 -0.969 -0.818", "H 0.430 -2.146 0.845", "H 0.266 -0.581 1.379", "H 3.742 -1.264 2.168", "H 1.777 -1.370 1.452", "H -1.098 -2.702 -0.393", "H 0.287 -3.016 -1.046"], "saddle 2": ["O 1.411 -0.628 1.374", "Ge 1.554 -1.143 -0.342", "O 0.261 -0.223 -1.234", "Ge 3.682 -1.508 -1.484", "Ge 3.070 2.081 0.159", "F 0.715 -2.732 -0.129", "O -2.127 1.501 1.590", "O -0.479 2.243 -0.222", "O -1.087 -0.613 2.496", "O -2.401 -1.011 -1.251", "O -1.930 -2.693 0.910", "O -4.053 0.652 0.103", "H 1.924 0.213 1.428", "H 0.507 -0.071 -2.162", "H 4.759 -1.417 -0.399", "H 3.798 -0.393 -2.525", "H 3.617 -2.901 -2.128", "H 3.302 2.514 -1.360", "H 2.006 3.255 0.453", "H 4.317 2.894 0.737", "H -1.458 -0.721 -1.293", "H -1.442 1.850 0.906", "H -2.938 1.211 1.035", "H -0.182 1.381 -0.601", "H 0.344 2.668 0.091", "H -1.713 0.624 1.991", "H -0.158 -0.583 2.158", "H -1.484 -1.374 1.999", "H -2.605 -1.380 -2.124", "H -1.022 -2.935 0.652", "H -2.241 -2.172 0.135", "H -3.521 0.069 -0.497", "H -4.422 1.347 -0.465"], "intermediate 2": ["O 1.473 -0.546 1.089", "Ge 1.462 -1.284 -0.534", "O 0.109 -0.440 -1.412", "Ge 3.546 -1.577 -1.776", "Ge 3.003 2.368 0.836", "F 0.687 -2.850 -0.115", "O -1.949 1.619 1.393", "O -0.396 2.155 -0.575", "O -0.880 -0.402 2.455", "O -2.535 -1.220 -1.057", "O -1.863 -2.651 1.219", "O -4.017 0.689 0.165", "H 1.992 0.322 1.090", "H 0.245 -0.443 -2.375", "H 4.515 -2.276 -0.818", "H 4.002 -0.162 -2.145", "H 3.212 -2.430 -3.005", "H 4.208 2.665 -0.171", "H 1.988 3.372 0.091", "H 3.453 3.449 1.922", "H -1.605 -0.936 -1.229", "H -1.306 1.880 0.634", "H -2.805 1.301 0.933", "H -0.170 1.256 -0.912", "H 0.459 2.546 -0.302", "H -1.525 0.777 1.858", "H 0.011 -0.425 2.023", "H -1.323 -1.213 2.095", "H -2.821 -1.689 -1.855", "H -0.989 -2.956 0.915", "H -2.234 -2.218 0.417", "H -3.558 0.000 -0.382", "H -4.390 1.320 -0.469"], "saddle 3": ["O -0.867 -1.840 -1.403", "Ge -0.964 -1.971 0.371", "O -0.524 -0.337 0.996", "Ge 0.180 -3.914 1.296", "Ge 0.864 3.914 0.599", "F -2.731 -2.006 0.701", "O 1.460 0.612 -2.505", "O -2.056 1.731 -0.059", "O -1.316 0.636 -2.414", "O 1.620 0.950 0.066", "O 1.635 -2.164 -2.518", "O -0.330 -0.317 3.667", "H -1.097 -0.944 -1.772", "H -0.456 -0.312 1.993", "H -0.077 -3.899 2.806", "H -0.420 -5.149 0.615", "H 1.662 -3.727 0.957", "H 1.385 5.082 -0.329", "H 1.084 4.608 2.001", "H -0.692 4.207 0.458", "H 0.748 -2.164 -2.085", "H 1.630 -0.356 -2.593", "H 0.484 0.693 -2.608", "H -1.583 2.563 0.122", "H -1.541 1.041 0.420", "H -1.653 1.142 -1.628", "H -1.968 0.755 -3.121", "H 1.593 0.836 -0.949", "H 1.375 2.069 0.275", "H -1.026 0.217 4.084", "H 2.245 -2.478 -1.833", "H 0.836 0.434 0.420", "H 0.500 0.086 3.967"], "the products' complex": ["O -0.200 -0.375 1.099", "Ge -0.348 -1.752 -0.036", "O 0.610 -1.390 -1.511", "Ge -2.549 -2.642 -0.600", "Ge -2.655 -1.329 3.392", "F 0.661 -2.934 0.858", "O 2.146 2.098 -2.236", "O -1.028 1.918 -0.061", "O -0.389 0.940 -2.608", "O 1.497 3.104 0.210", "O 3.017 -0.241 -0.964", "O 2.316 0.729 1.457", "H -0.100 0.034 -2.343", "H 1.517 -1.032 -1.310", "H -2.378 -3.436 -1.902", "H -2.999 -3.534 0.561", "H -3.472 -1.434 -0.789", "H -1.865 -0.177 4.036", "H -3.314 -0.843 2.092", "H -1.707 -2.499 3.086", "H 3.844 -0.747 -0.979", "H 2.584 1.286 -1.897", "H 1.255 1.782 -2.503", "H -0.219 2.456 0.096", "H -0.581 0.463 0.709", "H -0.942 1.640 -1.000", "H -0.913 0.833 -3.416", "H 1.733 4.035 0.338", "H -3.749 -1.802 4.370", "H 2.108 1.640 1.154", "H 2.892 0.071 -0.027", "H 1.788 2.864 -0.709", "H 1.441 0.276 1.435"], "saddle 4": ["O 1.262 -0.529 0.772", "Ge 1.109 -0.943 -0.968", "O -0.489 -0.240 -1.472", "Ge 2.926 -1.001 -2.597", "Ge 2.501 2.310 -0.673", "F 0.598 -2.670 -0.693", "O -0.401 -1.404 2.762", "O -1.054 2.438 -0.962", "O -2.298 0.210 2.213", "O -1.472 -3.288 0.992", "O -2.725 -1.001 0.002", "O -1.298 2.506 1.712", "H 1.678 0.363 0.793", "H -0.641 -0.339 -2.428", "H 4.221 -0.889 -1.787", "H 2.703 0.200 -3.520", "H 2.823 -2.338 -3.348", "H 1.539 3.261 -1.540", "H 2.766 3.404 0.462", "H 3.813 2.650 -1.515", "H -1.731 -4.219 1.059", "H -0.778 -2.199 2.324", "H 0.268 -1.083 2.109", "H -0.881 1.484 -1.136", "H -0.206 2.864 -1.190", "H -1.523 -0.395 2.535", "H -2.545 -0.207 1.300", "H -1.911 1.148 2.030", "H -0.721 -3.258 0.363", "H -2.457 -1.899 0.301", "H -1.976 -0.714 -0.570", "H -1.891 3.234 1.953", "H -1.211 2.545 0.718"], "intermediate 3": ["O 0.248 -1.049 -0.871", "Ge -1.925 -0.230 -1.155", "O -1.442 0.985 0.157", "Ge -1.104 0.362 -3.378", "Ge -2.635 -2.385 -0.239", "F -3.640 0.540 -1.275", "O 3.132 -0.476 1.407", "O 0.767 -2.000 1.631", "O -0.571 0.102 2.641", "O 1.747 1.677 2.574", "O 0.760 2.560 0.084", "O 2.359 0.691 -1.026", "H 0.997 -0.418 -1.006", "H -2.212 1.553 0.329", "H -2.202 1.109 -4.158", "H 0.134 1.264 -3.231", "H -0.717 -0.923 -4.132", "H -2.666 -2.278 1.297", "H -4.049 -2.703 -0.760", "H -1.663 -3.500 -0.661", "H 2.999 -0.121 0.502", "H 2.317 0.946 2.240", "H 2.412 -1.134 1.514", "H 0.420 -1.468 0.009", "H 0.478 -2.872 1.940", "H 0.215 -1.326 2.114", "H -0.951 0.388 1.777", "H 0.220 0.683 2.744", "H 1.451 2.131 1.755", "H -0.087 2.043 0.050", "H 0.555 3.440 -0.265", "H 1.871 1.502 -0.737", "H 2.781 0.907 -1.871"]}, "run_times": ["search by a learned potential (OrbMol-v2) plus a model of solvation (33 atoms): 963 s on 32 vCPUs (AMD EPYC).", "convergence of saddles, with the descents to their ends, by B3LYP-D4 in C-PCM water, in PySCF, 6 runs (33 atoms): 655 to 2,180 s each on 16 vCPUs (AMD EPYC).", "relaxation of the lowest candidates by B3LYP-D4 in C-PCM water, in PySCF, 5 runs (33 atoms): 436 to 984 s each on 16 vCPUs (AMD EPYC, Intel Xeon).", "vibrations by B3LYP-D4 in C-PCM water, in PySCF, 9 runs (33 atoms): 1,223 to 1,976 s each on 32 vCPUs (AMD EPYC, Intel Xeon).", "def2-TZVPD single points in PySCF, in four functionals in SMD water, and in ωB97M-V also in C-PCM and a vacuum, 10 runs (33 atoms): 811 to 1,545 s each on 8 vCPUs (AMD EPYC, Intel Xeon).", "search by a learned potential (OrbMol-v2) plus a model of solvation, 2 runs (13 to 20 atoms): 85 to 680 s each on 16 vCPUs (Intel Xeon).", "relaxation of the lowest candidates by B3LYP-D4 in C-PCM water, in PySCF, 5 runs (2 to 20 atoms): 12 to 271 s each on 4 vCPUs (AMD EPYC, Intel Xeon).", "vibrations by B3LYP-D4 in C-PCM water, in PySCF, 2 runs (13 to 20 atoms): 180 to 299 s each on 16 vCPUs (Intel Xeon).", "search by a learned potential (OrbMol-v2) plus a model of solvation, 3 runs (2 to 10 atoms): 11 to 206 s each on 4 vCPUs (AMD EPYC).", "vibrations by B3LYP-D4 in C-PCM water, in PySCF, 3 runs (2 to 10 atoms): 7 to 180 s each on 4 vCPUs (AMD EPYC).", "def2-TZVPD single points in PySCF, in four functionals in SMD water, and in ωB97M-V also in C-PCM and a vacuum, 5 runs (2 to 20 atoms): 11 to 288 s each on 4 vCPUs (AMD EPYC)."]}